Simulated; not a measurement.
{"formula": "HfAu4", "space_group": "I4/m", "property": "electric field gradients and quadrupole couplings", "method": {"name": "r²SCAN", "program": "dft", "known_error": "These runs use's own PAW data, which differ from the ground state's."}, "notes": ["The gradients are for atoms at rest. Vzz is the tensor's principal value of largest size. A coupling is the size of eQVzz/h, for the isotope's tabulated quadrupole moment Q (Stone, IAEA, INDC(NDS)-0833, 2021).", "Spin–orbit coupling is left out, which can move the gradients at and beside Hf and Au. In our tests it moved some heavy elements' by next to nothing, and Bi's in Bi₂Se₃ by over half."], "caution": "Some of these results are doubtful; see the notes after them.", "structure": {"cell": {"a": 6.647, "c": 4.034}, "sites": [["Hf", "2a", 0, 0, 0], ["Au", "8h", 0.2053, 0.3944, 0]], "relaxed_in": "r²SCAN", "starting_structure": "a calculated one, made by putting other elements into a structure from the Materials Project or the Crystallography Open Database and relaxing it with the learned potential PET-OMat"}, "values": {"sites": {"Hf": {"Vzz_1e21_V_per_m2": -7.53, "asymmetry": 0.0, "isotope": "177Hf", "quadrupole_coupling_size_MHz": 614, "highest_NQR_line_MHz": 132}, "Au": {"Vzz_1e21_V_per_m2": -4.54, "asymmetry": 0.49, "Vzz_axis": "at right angles to c", "isotope": "197Au", "quadrupole_coupling_size_MHz": 60.0, "highest_NQR_line_MHz": 31.2}}}, "ground_state": {"method": "r²SCAN", "program": "dft", "energy_above_hull_meV_per_atom": 11, "magnetic_order": "none"}, "notes_on_the_results": {"notes": ["By Löwdin's projections in the DFT code, Au's d orbitals hold 9.64 electrons, and dxy + dx²−y² − (dxz + dyz)/2 − dz² is −0.05, with z along the axis of Vzz. These counts move charge from anions to cations, so they compare only between sites with like neighbours, and to about 0.03 electron. A positive imbalance makes Vzz more positive, but uneven p orbitals, which aren't counted, often outweigh it.", "The gradient at Au is less sure than the known error says. Those of linear gold(I) were 11 to 38% too small, and those of square-planar gold(III) up to 1.9 mm/s off, most of all where the measured one is near zero.", "At Hf, a coarser mesh of k-points may change the gradient by up to a quarter, or by 0.04 × 10²¹ V/m² where it is small.", "The remaining notes are on the crystal's structure and ground state.", "The crystal lies 11 meV per atom above another structure of this formula, one built by analogy with a form of ZrAu₄, in space group Pnma."]}, "run_times": {"this_property": ["r²SCAN single point with electric field gradients (5 atoms, 4,860 k-points): 2.2 min on 4 vCPUs (Intel Xeon).", "r²SCAN single point with electric field gradients on a coarser k-mesh as a check (5 atoms, 2,048 k-points): 77 s on 4 vCPUs (Intel Xeon).", "r²SCAN single point (5 atoms, 1,215 k-points): 27 s on 4 vCPUs (AMD EPYC).", "Together these used 16 vCPU-minutes."]}}